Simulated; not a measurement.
{"formula": "Sr2TbCu2GaO7", "space_group": "Ima2", "property": "band gap", "method": {"name": "HSE06, without phonons or spin–orbit coupling", "program": "our DFT code", "known_error": "In our tests on nine magnetic oxides of copper, HSE06's gap was always wider than the measured one, by 1.4 eV on average."}, "notes": ["Real 4f levels can lie within the gap, and absorb light below it.", "Excitations within a partly filled d shell can absorb light far below this gap.", "Coordinates of k are in the reciprocal axes of the conventional cell.", "The remaining notes are on the crystal's structure and ground state.", "Tb is calculated as trivalent, with its 4f electrons held in the core, so their moment and levels are left out. Its PAW file is pslibrary's, regenerated with an added f projector that was set by agreement with VASP.", "r²SCAN can choose the wrong magnetic order, or give one to a crystal that really has none."], "structure": {"cell": {"a": 22.905, "b": 5.469, "c": 5.374}, "sites": [["Sr", "8c", 0.151, 0.0155, 0], ["Tb", "4a", 0, 0, 0.0025], ["Cu", "8c", 0.0715, 0.5007, 0.0029], ["Ga", "4b", 0.25, 0.57, 0.9603], ["O", "4b", 0.25, 0.6176, 0.6104], ["O", "8c", 0.0624, 0.2473, 0.2503], ["O", "8c", 0.0647, 0.7518, 0.7548], ["O", "8c", 0.1761, 0.042, 0.5244]], "relaxed_in": "r²SCAN", "starting_structure": "a calculated one from the Materials Project"}, "values": {"band_gap_eV": 2.77, "gap_type": "indirect", "valence_top_at": "zone-boundary point k = (0.5, 0.5, 0)", "conduction_bottom_at": "zone-boundary point k = (0, 0.5, 0.5)", "least_direct_gap_eV": 3.46, "least_direct_gap_at": "zone-boundary point k = (0, 0.5, 0.5)", "sizes_of_the_largest_moments_within_atomic_spheres_μB": {"Cu": 0.68}}, "ground_state": {"method": "r²SCAN", "program": "our DFT code", "energy_above_hull_meV_per_atom": 0, "band_gap_eV": 0.47, "magnetic_order_without_4f_moments": "antiferromagnetic"}, "notes_on_the_results": {"notes": ["The remaining notes are on the crystal's structure and ground state.", "Tb's filled 4f level can really lie above the anions' bands, and narrow the gap greatly. Tb₂O₃'s measured optical gap is 3.8 eV (quoted by Gillen et al., arXiv:1208.0503), while in our test HSE06 gave 5.1 with Tb's 4f shell frozen."]}, "run_times": {"this_property": ["Our DFT code, HSE06 single point with band energies (26 atoms, 25 k-points, bands at 7 k-points, spin-polarised): 26 min on 16 vCPUs (AMD EPYC)."]}}